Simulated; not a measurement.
{"formula": "C24H20Mn3N10O10", "space_group": "P-1", "property": "electric field gradients and quadrupole couplings", "method": {"name": "r²SCAN+rVV10", "program": "dft", "known_error": "In our tests on 74 crystals, none a known magnet or with a U, 83 quadrupole couplings lay typically 10% from the measured ones, but small ones can be far off, and in four salts with nearly degenerate d orbitals Fe's Mössbauer splittings were mostly 1.6 to 3 times too large."}, "notes": ["The gradients are for atoms at rest. Vzz is the tensor's principal value of largest size. A coupling is the size of eQVzz/h, for the isotope's tabulated quadrupole moment Q (Stone, IAEA, INDC(NDS)-0833, 2021). A site's number counts its element's sites in the structure's order.", "The gradients are those of the magnetic state, whose order, uneven filling of the orbitals or slight distortion can give a site a gradient or an asymmetry that the structure's symmetry forbids. Where it makes a site's atoms differ, the largest is given. An NQR line leaves out the hyperfine field of that order, which would split it.", "Our tests had no ²H, and no ¹⁴N in a molecule. Where water or a CH₃, NH₃ or NH₄ group turns, a measured coupling is an average, and can be far smaller.", "The remaining notes are on the crystal's structure and ground state.", "r²SCAN makes azides too stable beside N₂. So an azide can seem stable though the real one would release energy by giving off N₂.", "Without a U, the gap in r²SCAN+rVV10 of a compound with moments on an open d shell can be several times too narrow.", "r²SCAN+rVV10 can choose the wrong magnetic order, or give one to a crystal that really has none."], "caution": "Some of these results are doubtful; see the notes after them.", "values": {"sites": {"Mn1": {"Vzz_1e21_V_per_m2": 1.28, "asymmetry": 0.47, "Vzz_axis": "at 34° to its shortest bond (to O)", "isotope": "55Mn", "quadrupole_coupling_size_MHz": 10.2, "highest_NQR_line_MHz": 2.95}, "Mn2": {"Vzz_1e21_V_per_m2": -1.01, "asymmetry": 0.51, "Vzz_axis": "at 58° to its shortest bond (to O)", "isotope": "55Mn", "quadrupole_coupling_size_MHz": 8.03, "highest_NQR_line_MHz": 2.3}, "C1": {"Vzz_1e21_V_per_m2": 2.75, "asymmetry": 0.18}, "C2": {"Vzz_1e21_V_per_m2": 3.1, "asymmetry": 0.72}, "C3": {"Vzz_1e21_V_per_m2": 4.08, "asymmetry": 0.03}, "C4": {"Vzz_1e21_V_per_m2": 3.55, "asymmetry": 0.34}, "C5": {"Vzz_1e21_V_per_m2": 2.51, "asymmetry": 0.35}, "C6": {"Vzz_1e21_V_per_m2": 3.4, "asymmetry": 0.68}, "C7": {"Vzz_1e21_V_per_m2": 3.43, "asymmetry": 0.65}, "C8": {"Vzz_1e21_V_per_m2": 2.48, "asymmetry": 0.37}, "C9": {"Vzz_1e21_V_per_m2": 3.67, "asymmetry": 0.35}, "C10": {"Vzz_1e21_V_per_m2": 4.37, "asymmetry": 0.11}, "C11": {"Vzz_1e21_V_per_m2": 3.54, "asymmetry": 0.72}, "C12": {"Vzz_1e21_V_per_m2": 2.93, "asymmetry": 0.12}, "O1": {"Vzz_1e21_V_per_m2": -13.1, "asymmetry": 0.57, "isotope": "17O", "quadrupole_coupling_size_MHz": 8.11, "highest_NQR_line_MHz": 2.3}, "O2": {"Vzz_1e21_V_per_m2": -12.6, "asymmetry": 0.69, "isotope": "17O", "quadrupole_coupling_size_MHz": 7.8, "highest_NQR_line_MHz": 2.17}, "O3": {"Vzz_1e21_V_per_m2": -14.3, "asymmetry": 0.55, "isotope": "17O", "quadrupole_coupling_size_MHz": 8.82, "highest_NQR_line_MHz": 2.52}, "O4": {"Vzz_1e21_V_per_m2": -12.8, "asymmetry": 0.8, "isotope": "17O", "quadrupole_coupling_size_MHz": 7.92, "highest_NQR_line_MHz": 2.16}, "O5": {"Vzz_1e21_V_per_m2": -13.4, "asymmetry": 0.49, "isotope": "17O", "quadrupole_coupling_size_MHz": 8.28, "highest_NQR_line_MHz": 2.38}, "N1": {"Vzz_1e21_V_per_m2": -7.89, "asymmetry": 0.21, "isotope": "14N", "quadrupole_coupling_size_MHz": 3.9, "highest_NQR_line_MHz": 3.13}, "N2": {"Vzz_1e21_V_per_m2": 6.75, "asymmetry": 0.14, "isotope": "14N", "quadrupole_coupling_size_MHz": 3.33, "highest_NQR_line_MHz": 2.62}, "N3": {"Vzz_1e21_V_per_m2": -0.83, "asymmetry": 0.41, "isotope": "14N", "quadrupole_coupling_size_MHz": 0.41, "highest_NQR_line_MHz": 0.35}, "N4": {"Vzz_1e21_V_per_m2": -1.72, "asymmetry": 0.62, "isotope": "14N", "quadrupole_coupling_size_MHz": 0.85, "highest_NQR_line_MHz": 0.768}, "N5": {"Vzz_1e21_V_per_m2": -8.01, "asymmetry": 0.22, "isotope": "14N", "quadrupole_coupling_size_MHz": 3.96, "highest_NQR_line_MHz": 3.18}, "H1": {"Vzz_1e21_V_per_m2": 2.79, "asymmetry": 0.07, "isotope": "2H", "quadrupole_coupling_size_MHz": 0.192, "highest_NQR_line_MHz": 0.148}, "H2": {"Vzz_1e21_V_per_m2": 2.85, "asymmetry": 0.04, "isotope": "2H", "quadrupole_coupling_size_MHz": 0.197, "highest_NQR_line_MHz": 0.15}, "H3": {"Vzz_1e21_V_per_m2": 2.88, "asymmetry": 0.05, "isotope": "2H", "quadrupole_coupling_size_MHz": 0.199, "highest_NQR_line_MHz": 0.152}, "H4": {"Vzz_1e21_V_per_m2": 2.81, "asymmetry": 0.05, "isotope": "2H", "quadrupole_coupling_size_MHz": 0.194, "highest_NQR_line_MHz": 0.148}, "H5": {"Vzz_1e21_V_per_m2": 2.78, "asymmetry": 0.06, "isotope": "2H", "quadrupole_coupling_size_MHz": 0.192, "highest_NQR_line_MHz": 0.147}, "H6": {"Vzz_1e21_V_per_m2": 3.35, "asymmetry": 0.13, "isotope": "2H", "quadrupole_coupling_size_MHz": 0.231, "highest_NQR_line_MHz": 0.181}, "H7": {"Vzz_1e21_V_per_m2": 2.71, "asymmetry": 0.03, "isotope": "2H", "quadrupole_coupling_size_MHz": 0.187, "highest_NQR_line_MHz": 0.142}, "H8": {"Vzz_1e21_V_per_m2": 2.91, "asymmetry": 0.05, "isotope": "2H", "quadrupole_coupling_size_MHz": 0.201, "highest_NQR_line_MHz": 0.153}, "H9": {"Vzz_1e21_V_per_m2": 2.74, "asymmetry": 0.06, "isotope": "2H", "quadrupole_coupling_size_MHz": 0.189, "highest_NQR_line_MHz": 0.145}, "H10": {"Vzz_1e21_V_per_m2": 3.56, "asymmetry": 0.12, "isotope": "2H", "quadrupole_coupling_size_MHz": 0.246, "highest_NQR_line_MHz": 0.192}}}, "structure": {"cell": {"a": 6.427, "b": 10.026, "c": 11.469, "alpha": 72.08, "beta": 75.03, "gamma": 86.02}, "sites": [["Mn", "1a", 0, 0, 0], ["Mn", "2i", 0.2694, 0.1637, 0.1801], ["C", "2i", 0.0095, 0.4918, 0.6664], ["C", "2i", 0.0179, 0.3827, 0.305], ["C", "2i", 0.0814, 0.6293, 0.2416], ["C", "2i", 0.1455, 0.0212, 0.7032], ["C", "2i", 0.194, 0.6209, 0.123], ["C", "2i", 0.2122, 0.4906, 0.1021], ["C", "2i", 0.2771, 0.084, 0.467], ["C", "2i", 0.2709, 0.1138, 0.5786], ["C", "2i", 0.3037, 0.7465, 0.0222], ["C", "2i", 0.3786, 0.2337, 0.5706], ["C", "2i", 0.4858, 0.2793, 0.346], ["C", "2i", 0.4873, 0.3172, 0.4522], ["O", "2i", 0.0289, 0.9272, 0.7008], ["O", "2i", 0.1643, 0.0463, 0.8017], ["O", "2i", 0.2639, 0.8655, 0.0403], ["O", "2i", 0.3945, 0.952, 0.2088], ["O", "2i", 0.434, 0.7274, 0.9265], ["N", "2i", 0.1286, 0.3732, 0.1915], ["N", "2i", 0.1844, 0.1756, 0.0046], ["N", "2i", 0.2763, 0.2641, 0.9111], ["N", "2i", 0.3665, 0.35, 0.8228], ["N", "2i", 0.3806, 0.165, 0.3528], ["H", "2i", 0.0479, 0.7151, 0.6257], ["H", "2i", 0.0669, 0.7297, 0.2599], ["H", "2i", 0.1005, 0.4891, 0.5734], ["H", "2i", 0.1944, -0.0077, 0.4693], ["H", "2i", 0.3012, 0.4804, 0.0112], ["H", "2i", 0.3648, 0.9129, 0.146], ["H", "2i", 0.3755, 0.2609, 0.6555], ["H", "2i", 0.429, 0.5878, 0.5594], ["H", "2i", 0.4329, 0.6574, 0.7482], ["H", "2i", 0.449, 0.0486, 0.804]], "relaxed_in": "r²SCAN+rVV10", "starting_structure": "a measured one from the Crystallography Open Database"}, "ground_state": {"method": "r²SCAN+rVV10", "program": "dft", "energy_above_hull_meV_per_atom": 233, "magnetic_order": "ferrimagnetic", "kind_of_order_is_decided_in_this_method": false}, "notes_on_the_results": {"notes": ["By Löwdin's projections, Mn1's d orbitals hold 5.21 electrons, and dxy + dx²−y² − (dxz + dyz)/2 − dz² is +0.02, with z along the axis of Vzz; Mn2's d orbitals hold 5.21 electrons, and dxy + dx²−y² − (dxz + dyz)/2 − dz² is −0.02, with z along the axis of Vzz. These counts move charge from anions to cations, so they compare only between sites with like neighbours, and to about 0.03 electron. A positive imbalance makes Vzz more positive, but uneven p orbitals, which aren't counted, often outweigh it.", "Where the asymmetry is near 1, Vzz's sign and axis say little.", "The remaining notes are on the crystal's structure and ground state.", "Its volume ends 8% smaller than in the measured structure from which it began.", "The magnetic order is undecided, since the lowest states are too close to rank with confidence."]}, "run_times": {"this_property": ["r²SCAN+rVV10 single point with electric field gradients (67 atoms, 72 k-points, spin-polarised): 3.0 min on 16 vCPUs (AMD EPYC).", "r²SCAN+rVV10 single point (67 atoms, 72 k-points, spin-polarised): 3.4 min on 16 vCPUs (AMD EPYC).", "Together these used 1.7 vCPU-hours."]}}